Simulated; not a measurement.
{"formula": "RbNaBiF6", "space_group": "P-31c", "property": "relaxed structure and formation energy", "method": {"name": "r²SCAN", "program": "dft", "known_error": "On oxides and halides in our tests, it missed measured formation enthalpies by 0.07 eV per atom and volumes by 1% on average. Its competing phases and elements may have used any of our builds. Put on one zero, their energies agreed within 0.13 meV per atom in nine of ten, but about one magnetic run in fifty ended in another state."}, "notes": ["A learned potential took the relaxation's first steps, and DFT finished it. No distortion of lower symmetry was looked for, except any that an order of spins or orbitals brings, so the crystal may be unstable against one.", "The values with spin–orbit coupling rest on a further run, with no atom moved and the spins started along c. All the others leave it out. In our tests on four compounds of Pb, formation energies lay 0.12 eV per atom below measured enthalpies on average without the coupling, and 0.03 below with it.", "Without spin–orbit coupling, which lowers free atoms of Tl, Pb, Bi and Po, the cohesive energy is too high.", "The formation energy is relative to bcc Rb, bcc Na, rhombohedral Bi and F₂ molecules.", "Our list of phases has no other structure of this formula, so none was compared.", "Its gap is called direct or indirect in the zone of the magnetic cell, which is twice as large as the crystal's primitive cell and folds its bands.", "r²SCAN can choose the wrong magnetic order, or give one to a crystal that really has none."], "caution": "Some of these results are doubtful; see the notes after them.", "structure": {"cell": {"a": 5.962, "c": 11.751}, "sites": [["Rb", "2b", 0, 0, 0], ["Na", "2c", "1/3", "2/3", 0.25], ["Bi", "2d", "2/3", "1/3", 0.25], ["F", "12i", 0.0208, 0.384, 0.6493]], "relaxed_in": "r²SCAN", "before_relaxation": {"source": "a calculated one from the Alexandria database", "space_group": "P-31c", "cell": {"a": 6.107, "c": 11.602}, "sites": [["Rb", "2b", 0, 0, 0], ["Na", "2c", "1/3", "2/3", 0.25], ["Bi", "2d", "2/3", "1/3", 0.25], ["F", "12i", 0.0228, 0.3861, 0.6469]]}}, "values": {"formation_energy_eV_per_atom": -2.588, "energy_above_hull_meV_per_atom": 72, "cohesive_energy_eV_per_atom": 3.63, "band_gap_eV": 0.62, "gap_is_direct": false, "least_direct_gap_eV": 0.67, "density_g_per_cm3": 3.96, "volume_Å3_per_atom": 20.1, "magnetic_order": "antiferromagnetic", "kind_of_order_is_decided_in_this_method": true, "net_moment_μB_per_formula_unit": 0.0, "formation_energy_with_spin_orbit_eV_per_atom": -2.526, "band_gap_with_spin_orbit_eV": 0.62, "dimensions_of_bonding": 3, "is_polar": false, "nearest_neighbours_Å": {"Bi–F": 2.14, "Na–F": 2.31, "Rb–F": 2.84}, "neighbours": {"Rb": "6 F at 2.84 Å [RbF₆ octahedron, angles 86 to 94°]", "Na": "6 F at 2.31 Å [NaF₆ octahedron, angles 75 to 96°]", "Bi": "6 F at 2.14 Å [BiF₆ octahedron, angles 82 to 94°]", "F": "1 Bi at 2.14 Å, 1 Na at 2.31 Å and 1 Rb at 2.84 Å"}, "shortest_distances_of_other_pairs_Å": {"Na–Bi": 3.44}, "lowest_mixture_of_other_formulas": [{"formula": "Rb3BiF8", "space_group": "P6_3mc", "share_of_atoms": 0.444, "formation_energy_eV_per_atom": -2.624, "structure_is_by_analogy": true}, {"formula": "NaBiF4", "space_group": "P3", "share_of_atoms": 0.333, "formation_energy_eV_per_atom": -2.763, "structure_is_from": "our own calculations"}, {"formula": "Na3BiF8", "space_group": "C2/c", "share_of_atoms": 0.222, "formation_energy_eV_per_atom": -2.581, "structure_is_by_analogy": true}], "energy_above_that_mixture_meV_per_atom": 72}, "notes_on_the_results": {"notes": ["The hull is built from a list of measured and predicted phases of these elements, in the same method. Most of those were relaxed by a learned potential and then loosely by DFT, which in a few left the potential's cell as it was. Unlike the crystal, the competing phases and elements weren't searched for opposed orders of spins that no one atom holds, which could lower some of them.", "Through its 6 F, Na shares edges with 3 Bi. Through its 6 F, Bi shares edges with 3 Na. That count leaves out Rb.", "Each spin is spread over several atoms or lies between them. The spin density's absolute value adds up to 1.11 μB per formula unit, and the moments within atomic spheres, without their signs, to 0.87. The state that counts as parallel spins has a net moment of 1.00 μB per formula unit.", "Spin–orbit coupling changes the gap by at most a third, and on average narrows the direct gaps by under a third of the least one, so the bands are taken not to be inverted by it. Its band edges weren't searched for again with spin–orbit coupling, so its gap with that may be too wide.", "Where a spin is spread over several atoms, as here, the gap in r²SCAN was typically about half of HSE06's in our tests.", "By the formula's charges, its Bi has a partly filled s shell, so in the real crystal those ions may split into two valences, and have no moments. In our tests the lowest forms of BaBiO₃, SrBiO₃ and BiO₂ had two Bi sites and no moments."]}, "run_times": {"relaxation_and_ground_state": ["The learned potential PET-MAD, first guess at the structure, which DFT may not use (18 atoms): 12 s on 4 vCPUs (AMD EPYC).", "r²SCAN single point, 4 runs (18 atoms): from 12 s (75 k-points, light settings) to 34 s (75 k-points, spin-polarised, light settings) on 4 vCPUs (Intel Xeon), summing to 88 s.", "r²SCAN single point, 7 runs: from 8 s (18 atoms, 100 k-points, spin-polarised, light settings) to 32 s (36 atoms, 50 k-points, spin-polarised, light settings) on 16 vCPUs (Intel Xeon), summing to 2.1 min.", "r²SCAN relaxation (18 atoms, 75 k-points, spin-polarised, 5 steps): 31 s on 16 vCPUs (Intel Xeon).", "r²SCAN single point, 15 runs (spin-polarised): from 10 s (18 atoms, 32 k-points, light settings) to 6.7 min (36 atoms, 96 k-points) on 4 vCPUs (Intel Xeon), summing to 37 min.", "r²SCAN single point (36 atoms, 96 k-points, spin-polarised): 2.5 min on 16 vCPUs (Intel Xeon).", "r²SCAN single point with band energies, 2 runs (36 atoms, 96 k-points, spin-polarised): 2.0 min (bands at 24 k-points) and 2.8 min (bands at 88 k-points) on 16 vCPUs (Intel Xeon).", "r²SCAN single point with band energies (36 atoms, 20 k-points, bands at 13 k-points, spin-polarised): 2.8 min on 4 vCPUs (Intel Xeon).", "r²SCAN+SOC single point with band energies (36 atoms, 20 k-points, bands at 13 k-points): 9.2 min on 16 vCPUs (Intel Xeon).", "Together these used 7.9 vCPU-hours."]}}